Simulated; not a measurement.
{"formula": "Ta4SeS", "space_group": "P4mm", "property": "relaxed structure and formation energy", "method": {"name": "r²SCAN+rVV10", "program": "dft", "known_error": "On layered crystals in our tests, it missed measured formation enthalpies by 0.08 eV per atom and volumes by 1.9% on average. Its competing phases and elements may have used any of our builds. Put on one zero, their energies agreed within 0.13 meV per atom in nine of ten, but about one magnetic run in fifty ended in another state."}, "notes": ["A learned potential took the relaxation's first steps, and DFT finished it. No distortion of lower symmetry was looked for, except any that an order of spins or orbitals brings, so the crystal may be unstable against one.", "The values with spin–orbit coupling rest on a further run, with no atom moved. All the others leave it out.", "The hull is built from a list of measured and predicted phases of these elements, in the same method. Most of those were relaxed by a learned potential and then loosely by DFT, which in a few left the potential's cell as it was.", "In our tests the cohesive energies of 22 transition metals missed by 0.4 eV per atom on average, and a compound carries its elements' errors in proportion.", "The states at the Fermi level are averaged over about 0.1 eV.", "A label such as Ta1 counts that element's sites, in the structure's order.", "The formation energy is relative to bcc Ta, trigonal Se and orthorhombic S₈.", "Our list of phases has no other structure of this formula, so none was compared.", "The relaxed crystal is itself among the listed phases, one from the Materials Project."], "structure": {"cell": {"a": 3.339, "c": 9.618}, "sites": [["Ta", "1a", 0, 0, 0], ["Ta", "1a", 0, 0, 0.3354], ["Ta", "1b", 0.5, 0.5, 0.1592], ["Ta", "1b", 0.5, 0.5, 0.8293], ["Se", "1a", 0, 0, 0.7019], ["S", "1b", 0.5, 0.5, 0.4342]], "relaxed_in": "r²SCAN+rVV10", "before_relaxation": {"source": "a calculated one from the Materials Project", "space_group": "P4mm", "cell": {"a": 3.363, "c": 9.809}, "sites": [["Ta", "1a", 0, 0, 0], ["Ta", "1a", 0, 0, 0.3314], ["Ta", "1b", 0.5, 0.5, 0.1573], ["Ta", "1b", 0.5, 0.5, 0.8322], ["Se", "1a", 0, 0, 0.7034], ["S", "1b", 0.5, 0.5, 0.4288]]}}, "values": {"formation_energy_eV_per_atom": -0.612, "energy_above_hull_meV_per_atom": 30, "cohesive_energy_eV_per_atom": 7.14, "band_gap_eV": 0.0, "states_at_fermi_level_per_eV_per_atom": 0.59, "unenhanced_sommerfeld_coefficient_mJ_per_K2_per_mol_of_atoms": 1.39, "density_g_per_cm3": 12.93, "volume_Å3_per_atom": 17.87, "magnetic_order": "none", "formation_energy_with_spin_orbit_eV_per_atom": -0.619, "band_gap_with_spin_orbit_eV": 0.0, "states_at_fermi_level_with_spin_orbit_per_eV_per_atom": 0.51, "dimensions_of_bonding": 2, "is_polar": true, "nearest_neighbours_Å": {"Ta–S": 2.54, "Ta–Se": 2.66, "Ta–Ta": 2.81}, "neighbours": {"Ta1": "13 Ta (8 at 2.81 to 2.88 and 5 at 3.23 to 3.34 Å) and 1 Se at 2.87 Å", "Ta2": "4 S at 2.54 Å, 9 Ta (4 at 2.91, 1 at 3.23 and 4 at 3.34 Å) and 1 Se at 3.52 Å", "Ta3": "1 S at 2.64 Å and 13 Ta at 2.81 to 3.34 Å", "Ta4": "4 Se at 2.66 Å and 9 Ta (4 at 2.88, 1 at 3.17 and 4 at 3.34 Å)", "Se": "6 Ta (4 at 2.66, 1 at 2.87 and 1 at 3.52 Å)", "S": "5 Ta (4 at 2.54 and 1 at 2.64 Å)"}, "lowest_mixture_of_other_formulas": [{"formula": "Ta3S2", "space_group": "Aem2", "share_of_atoms": 0.417, "formation_energy_eV_per_atom": -0.89, "structure_is_from": "the Materials Project"}, {"formula": "Ta3Se", "space_group": "P4/nmm", "share_of_atoms": 0.333, "formation_energy_eV_per_atom": -0.413, "structure_is_from": "our own calculations"}, {"formula": "Ta2Se", "space_group": "P4/nmm", "share_of_atoms": 0.25, "formation_energy_eV_per_atom": -0.535, "structure_is_from": "the Materials Project"}], "energy_above_that_mixture_meV_per_atom": 30}, "notes_on_the_results": {"notes": ["Through its 0 to 4 Se and 0 to 4 S, each Ta shares edges with 0 to 4 Ta, and corners with 4 to 13 Ta (Ta–Se/S–Ta 63 to 180°).", "The strongest bonds, judged by their lengths, form layers, and the shortest contact between those is Se–S at 3.49 Å.", "No lower state came from starting with parallel or opposed spins. The first, coarse run had moments, which died in the relaxation."]}, "run_times": {"relaxation_and_ground_state": ["r²SCAN+rVV10 single point, 8 runs: from 5 s (6 atoms, 288 k-points, light settings) to 36 s (12 atoms, 144 k-points, spin-polarised, light settings) on 4 vCPUs, summing to 1.7 min.", "r²SCAN+rVV10 single point, 2 runs (12 atoms, 144 k-points, spin-polarised, light settings): 9 to 17 s each on 16 vCPUs (AMD EPYC).", "r²SCAN+rVV10 relaxation, 2 runs (6 atoms, 384 k-points, spin-polarised, 8 steps): 33 to 46 s each on 4 vCPUs.", "r²SCAN+rVV10 relaxation (6 atoms, 864 k-points, 6 steps): 23 s on 16 vCPUs (AMD EPYC).", "r²SCAN+rVV10 single point with band energies (6 atoms, 392 k-points, bands at 205 k-points): 14 s on 4 vCPUs (AMD EPYC 9R45).", "r²SCAN+rVV10 single point with density of states (6 atoms, 243 k-points, 1,944-point k-mesh for the density of states): 9 s on 4 vCPUs (Intel Xeon 6975P-C).", "r²SCAN+rVV10+SOC single point with density of states (6 atoms, 243 k-points, 1,944-point k-mesh for the density of states): 19 s on 16 vCPUs (AMD EPYC).", "Together these used 32 vCPU-minutes."]}}